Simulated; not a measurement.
{"formula": "WMo3", "space_group": "Fm-3m", "property": "surface energy and work function", "of": {"face": "(1 0 0)", "termination": "half a plane of Mo, with WMo at 1.58 Å beneath it as cut"}, "method": {"name": "r²SCAN on a slab", "program": "dft", "known_error": "In our r²SCAN tests, work functions were 0.2 eV too low on average and up to 0.7 (37 faces of 16 crystals), and five elements' mean surface energies within 21% of measurement; compounds' are untested."}, "notes": ["The surface stress is rough: in our test on one face of a metal, it went from 0.8 to 1.9 N/m with the mesh and the thickness.", "The cut leaves half of one plane on each side, and a face that ends in a whole plane can have very different values.", "The cut breaks 40.2 Mo–Mo (2.73 to 3.16 Å) and 30.1 W–Mo (2.73 to 3.16 Å) bonds per nm², for the two new faces together.", "The slab is bare and stoichiometric. A learned potential (PET-OMat) chose its cut and starting positions, from which r²SCAN relaxed it. A reconstruction may have been missed, and no other thickness was tried.", "The values leave out spin–orbit coupling."], "structure": {"cell": {"a": 6.311}, "sites": [["W", "4a", 0, 0, 0], ["Mo", "4b", 0.5, 0.5, 0.5], ["Mo", "8c", 0.25, 0.25, 0.25]], "relaxed_in": "r²SCAN", "starting_structure": "a calculated one from the Open Quantum Materials Database", "slab": {"atoms": 40, "thickness_A": 15.8, "surface_cell": {"a": 4.46, "b": 8.92, "gamma": 90.0}}}, "values": {"surface_energy_J_per_m2": 3.75, "work_function_eV": 3.59, "tensile_surface_stress_averaged_over_directions_N_per_m": 2.5, "outer_atoms_move_out_from_slab_middle_A": {"Mo": -0.22}}, "ground_state": {"method": "r²SCAN", "program": "dft", "energy_above_hull_meV_per_atom": 1, "magnetic_order": "none"}, "notes_on_the_results": {"notes": ["Another cut of this face gives 3.74 J/m², as the mean of its two sides."]}, "run_times": {"this_property": ["The learned potential PET-OMat, first guess at the structure, which DFT may not use (4 atoms): 7 s on 4 vCPUs (AMD EPYC).", "The learned potential PET-OMat, screening and relaxations of candidate slabs, 3 runs (at most 112 atoms): from 24 s (1 face) to 89 s (8 faces) on 16 vCPUs (AMD EPYC), summing to 2.4 min.", "r²SCAN relaxation in a fixed cell, 5 runs (cell with vacuum): from 85 s (16 atoms, 81 k-points, 5 steps) to 8.6 min (40 atoms, 45 k-points, 5 steps) on 16 vCPUs, summing to 20 min.", "r²SCAN single point, 7 runs: from 18 s (16 atoms, 169 k-points, cell with vacuum) to 2.6 min (40 atoms, 91 k-points, cell with vacuum) on 16 vCPUs, summing to 8.5 min.", "r²SCAN single point, 3 runs (4 atoms): from 56 s (3,042 k-points) to 1.8 min (3,510 k-points) on 4 vCPUs, summing to 3.8 min.", "Together these used 8.6 vCPU-hours.", "These runs were for 5 cuts of its faces together."]}}